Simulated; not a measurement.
{"formula": "Zn2Sn2As3P", "space_group": "C2", "property": "spontaneous polarisation and its reversal", "method": {"name": "r²SCAN+rVV10, with a search for a non-polar structure from which the Berry phase could be followed, at 0 K", "program": "The DFT code, with our own scripts for that search", "known_error": "The error of these figures isn't known, since our tests against measurement counted no such run."}, "notes": ["Of six far references that were found, DFT was given only the two that a learned potential, PET-OMat, chose after relaxing each itself. No value here is the potential's.", "The search can miss a real ferroelectric, as in our tests it did NaNO₂, which reverses by turning its groups.", "The values leave out spin–orbit coupling."], "caution": "Some of these results are doubtful; see the notes after them.", "values": {"spontaneous_polarisation_μC_per_cm2": null, "switching_barrier_upper_bound_meV_per_atom": null, "polar_well_depth_upper_bound_meV_per_atom": null, "ideal_switching_field_upper_bound_MV_per_cm": null}, "structure": {"cell": {"a": 12.968, "b": 5.792, "c": 5.775, "beta": 116.44}, "sites": [["Zn", "4c", 0.1206, 0, 0.8604], ["Sn", "4c", 0.1244, 0.4877, 0.3776], ["As", "2a", 0, 0.7662, 0], ["As", "4c", 0.2499, 0.7416, 0.7769], ["P", "2b", 0, 0.2252, 0.5]], "relaxed_in": "r²SCAN+rVV10", "starting_structure": "a calculated one from the Open Quantum Materials Database"}, "ground_state": {"method": "r²SCAN+rVV10", "program": "dft", "energy_above_hull_meV_per_atom": 2, "magnetic_order": "none"}, "notes_on_the_results": {"notes": ["This run failed a check, so its figures are only in these notes, as calculated, and aren't given as values. The non-polar structure that was found is so distant that, without a firm path to it, it says little of the polar well.", "No polarisation or barrier is given. The reference is a non-polar structure halfway to the reversed crystal, but it has no gap, or one under 0.15 eV, in r²SCAN+rVV10 (whose gaps are usually too narrow). Each atom is taken straight to a nearby place of its kind in the reversed copy, so routes on which a group turns far, and most on which layers slide, aren't tried.", "Relaxed with its symmetry held, the reference has space group C2/m, and came out 364 meV per atom above the crystal.", "With its own axes and origin, it has a = 9.11 Å, b = 7.476 Å, c = 5.745 Å and beta = 124.52°, with Zn at 4e (0.25, 0.25, 0), Sn at 4f (0.25, 0.25, 0.5), As at 2a (0, 0, 0), As at 4i (0.4681, 0, 0.1783) and P at 2c (0, 0, 0.5).", "The reference lies so high that it says little of how firmly the crystal is polar, and no depth is given for the polar well.", "The search found only far references, which take a large shear, or a shift of over 1.2 Å for some atom or 0.56 Å as a root mean square. A real crystal may well not switch by so long a route.", "The remaining notes are on the crystal's structure and ground state.", "At its size, the gap in r²SCAN+rVV10 is typically 20 to 40% too narrow, by our tests, and can be under half the real one."]}, "run_times": {"this_property": ["The learned potential PET-OMat, screening of polarisation-switching paths (8 atoms, 6 paths): 17 s on 4 vCPUs (Intel Xeon).", "r²SCAN+rVV10 relaxation, 5 runs (8 atoms): from 13 s (240 k-points, 6 steps) to 40 s (576 k-points, 7 steps) on 16 vCPUs (AMD EPYC), summing to 2.0 min.", "r²SCAN+rVV10 single point (8 atoms, 540 k-points): 10 s on 16 vCPUs (AMD EPYC).", "Together these used 36 vCPU-minutes."]}}